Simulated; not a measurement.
{"formula": "NiMn3Cr8S16", "space_group": "R3m", "property": "relaxed structure and formation energy", "method": {"name": "r²SCAN", "program": "dft", "known_error": "On compounds other than oxides and halides in our tests, it missed measured formation enthalpies by 0.06 eV per atom and volumes by 1.6% on average. Its competing phases and elements may have used any of our builds. Put on one zero, their energies agreed within 0.13 meV per atom in nine of ten, but about one magnetic run in fifty ended in another state."}, "notes": ["A learned potential took the relaxation's first steps, and DFT finished it. No distortion of lower symmetry was looked for, except any that an order of spins or orbitals brings, so the crystal may be unstable against one.", "The hull is built from a list of measured and predicted phases of these elements, in the same method. Most of those were relaxed by a learned potential and then loosely by DFT, which in a few left the potential's cell as it was.", "In our tests the cohesive energies of 22 transition metals missed by 0.4 eV per atom on average, and a compound carries its elements' errors in proportion.", "A label such as Mn1 counts that element's sites, in the structure's order.", "Our list of phases has no other structure of this formula, so none was compared.", "r²SCAN's large moments can open a gap in a chalcogenide or pnictide of Fe, Co or Ni that is really a metal, as FeSe is, though a real gap may also be over twice as wide.", "r²SCAN can choose the wrong magnetic order, or give one to a crystal that really has none."], "caution": "Some of these results are doubtful; see the notes after them.", "values": {"formation_energy_eV_per_atom": -1.052, "energy_above_hull_meV_per_atom": 4, "cohesive_energy_eV_per_atom": 4.25, "band_gap_eV": 0.44, "density_g_per_cm3": 3.77, "volume_Å3_per_atom": 18.13, "magnetic_order": "ferrimagnetic", "kind_of_order_is_decided_in_this_method": true, "net_moment_μB_per_formula_unit": 27.0, "dimensions_of_bonding": 3, "is_polar": true, "nearest_neighbours_Å": {"Ni–S": 2.3, "Mn–S": 2.36, "Cr–S": 2.4}, "neighbours": {"Ni": "4 S (1 at 2.30 and 3 at 2.31 Å) [NiS₄ tetrahedron]", "Mn1, Mn2 and Mn3": "4 S at 2.36 to 2.38 Å [MnS₄ tetrahedron]", "Cr1, Cr2, Cr3 and Cr4": "6 S at 2.40 to 2.45 Å [CrS₆ octahedron, angles 84 to 96°]", "S1, S2, S3, S5, S6 and S8": "1 Mn at 2.36 to 2.38 Å and 3 Cr at 2.40 to 2.42 Å", "S4 and S7": "1 Ni at 2.30 to 2.31 Å and 3 Cr at 2.42 to 2.45 Å"}, "shortest_distances_of_other_pairs_Å": {"Cr–Cr": 3.52}, "lowest_mixture_of_other_formulas": [{"formula": "MnCr2S4", "space_group": "Fd-3m", "share_of_atoms": 0.75, "formation_energy_eV_per_atom": -1.108, "structure_is_from": "the Materials Project"}, {"formula": "NiCr2S4", "space_group": "I4_1md", "share_of_atoms": 0.25, "formation_energy_eV_per_atom": -0.9, "structure_is_from": "our own calculations"}], "energy_above_that_mixture_meV_per_atom": 4}, "structure": {"cell": {"a": 7.082, "c": 35.065}, "sites": [["Ni", "3a", 0, 0, -0.0015], ["Mn", "3a", 0, 0, 0.1247], ["Mn", "3a", 0, 0, 0.4986], ["Mn", "3a", 0, 0, 0.6249], ["Cr", "3a", 0, 0, 0.3122], ["Cr", "3a", 0, 0, 0.8121], ["Cr", "9b", 0.1655, 0.8345, 0.8954], ["Cr", "9b", 0.1659, 0.8341, 0.3946], ["S", "3a", 0, 0, 0.1927], ["S", "3a", 0, 0, 0.4308], ["S", "3a", 0, 0, 0.6922], ["S", "3a", 0, 0, 0.933], ["S", "9b", 0.152, 0.848, 0.2685], ["S", "9b", 0.1519, 0.8481, 0.7683], ["S", "9b", 0.1759, 0.8241, 0.0219], ["S", "9b", 0.1811, 0.8189, 0.5222]], "relaxed_in": "r²SCAN", "before_relaxation": {"source": "a guess, made by putting other elements into another crystal's structure, and relaxing or resizing it with learned potentials", "space_group": "R3m", "cell": {"a": 7.104, "c": 34.687}, "sites": [["Ni", "3a", 0, 0, 0], ["Mn", "3a", 0, 0, 0.1243], ["Mn", "3a", 0, 0, 0.4992], ["Mn", "3a", 0, 0, 0.6242], ["Cr", "3a", 0, 0, 0.3125], ["Cr", "3a", 0, 0, 0.8119], ["Cr", "9b", 0.1661, 0.8339, 0.8963], ["Cr", "9b", 0.1666, 0.8334, 0.3942], ["S", "3a", 0, 0, 0.1928], ["S", "3a", 0, 0, 0.4308], ["S", "3a", 0, 0, 0.6917], ["S", "3a", 0, 0, 0.934], ["S", "9b", 0.1524, 0.8476, 0.2691], ["S", "9b", 0.1523, 0.8477, 0.768], ["S", "9b", 0.1774, 0.8226, 0.0209], ["S", "9b", 0.1811, 0.8189, 0.5225]]}}, "notes_on_the_results": {"notes": ["Through its 4 S, Ni shares corners with 12 Cr. Through its 4 S, each Mn shares corners with 12 Cr. Through its 6 S, each Cr shares edges with 6 Cr, and corners with 0 to 3 Ni and 3 to 6 Mn.", "The formation energy is relative to ferromagnetic fcc Ni, antiferromagnetic δ-Mn (lower in r²SCAN than its usual form), antiferromagnetic bcc Cr and orthorhombic S₈.", "The NiCr₂S₄ in the mixture lies 10 meV per atom below a measured form, which is in space group C2/m (COD 1008079).", "The relaxed crystal is itself among the listed phases, one built by analogy with a form of CuMn₃Cr₈S₁₆.", "Whether the band gap is direct is left open, since the calculated cell is nearly 2 copies of a smaller one, whose bands it folds together."]}, "run_times": {"relaxation_and_ground_state": ["The learned potential PET-OMat, first guess at the structure, which DFT may not use (28 atoms): 10 s on 4 vCPUs (AMD EPYC).", "r²SCAN single point (28 atoms, 25 k-points, spin-polarised): 57 s on 4 vCPUs (AMD EPYC).", "r²SCAN single point, 56 runs (spin-polarised): from 19 s to 86 s (both of those: 28 atoms, 108 k-points, light settings) on 16 vCPUs (AMD EPYC), summing to 35 min.", "r²SCAN relaxation (28 atoms, 108 k-points, spin-polarised, 7 steps): 6.4 min on 16 vCPUs (AMD EPYC).", "r²SCAN single point, 9 runs (spin-polarised, light settings): from 56 s (28 atoms, 108 k-points) to 2.0 min (56 atoms, 64 k-points) on 16 vCPUs (AMD EPYC), summing to 12 min.", "r²SCAN relaxation, 5 runs (spin-polarised): from 24 s (28 atoms, 32 k-points, 6 steps) to 64 s (28 atoms, 32 k-points, 7 steps) on 16 vCPUs (AMD EPYC), summing to 3.5 min.", "r²SCAN single point with band energies, 3 runs (28 atoms, 98 k-points, spin-polarised): from 54 s (bands at 11 k-points) to 75 s (bands at 28 k-points) on 16 vCPUs (AMD EPYC), summing to 3.4 min.", "Together these used 16 vCPU-hours."]}}